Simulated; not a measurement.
{"material": "amorphous SiO₂/largely crystalline HfO₂ with an oxide layer of 50% Ba and 50% Y, at 3.6×10¹⁴ cations/cm²", "family": "thinner and thicker dipole layers between amorphous silica and largely crystalline hafnia", "design": {"dopant": "Y", "codopant": "Ba", "share": 50, "cations": 4}, "added_cations_1e14_per_cm2": {"Ba": 1.81, "Y": 1.81}, "method": "Learned potentials made this structure. NEP89 quenched the two films, and PET-MAD relaxed them, and then, with every mass set to 25 u, melted the middle of the stack at 5000 K, held it at 3200 K for 4.5 ps, cooled it to 1400 K in 9 ps and then to 100 K, and relaxed it. r²SCAN at 500 eV (PAW, Γ point, dipole correction) then relaxed it for up to 12 steps, towards 0.12 eV/Å. Atoms tagged 0 stayed where the potentials put them, and those tagged 2 moved as one body. The undoped stacks' and crystalline oxides' values were calculated beforehand in the DFT code, with the same PAW files. A threshold shift is the vacuum step of a blank, which is the same stack with a layer of HfO₂, less this stack's. The blank's layer has as many cations as this one. What HSE06 adds to the blank is taken from a blank with eight. No cell was tested for whether bonds still join the silica to the hafnia.", "check_against_measurements": "At this dose the method failed its check. With La, Al and Y, mean shifts from the blank were 0.165 V off, where predicting no shift gives 0.166, though the three came out in the measured order. From the stack with no layer, which wasn't the check's zero, they were 0.05 V off. The measured values were interpolated or scaled from other doses, and the other elements and quantities are unchecked at this one. No measured shift was compared for Ba. Measured with Y alone, in other stacks: −0.14 V for 0.1 nm of its oxide, and −0.22 V for 0.7 nm (Zheng et al., IEEE Transactions on Electron Devices, 2022).", "limits": "There is no silicon channel, gate metal or fixed charge, and the layer was put at the interface by hand. The potentials have no explicit long-range electrostatics. PET-MAD's energies favour large dipoles more than r²SCAN's do, so it probably exaggerates differences between layers. The slab's free faces can set its gap. The melt's height is fixed by an assumed volume for each oxide, which the added thickness mostly repeats.", "note": "This is one small glass. Its step scatters from glass to glass by 0.6 to 1.2 V, depending on the layer, so only the mean of many is a prediction. A state's shares are as the DFT code divides it among the atoms, and another division would give other shares.", "zero_of_the_shifts": "The blank only adds HfO₂ to HfO₂, which should shift nothing, yet its vacuum step lies 0.21 ± 0.05 V from that of the stack with no layer, for an unknown cause. So the zero of these shifts is unsure by about that much, and those from the blank were mostly more negative than the measured ones.", "threshold_shift_of_all_cells_V": {"mean": -0.535, "standard_error": 0.074, "cells": 128, "mean_from_the_stack_with_no_layer": -0.322}, "r2SCAN": {"vacuum_step_hafnia_less_silica_eV": -0.28, "slab_gap_eV": 4.195, "highest_filled_state_shares": {"Si": 0.0, "O": 0.95, "Hf": 0.05, "Y": 0.0, "Ba": 0.0}, "lowest_empty_state_shares": {"Si": 0.14, "O": 0.68, "Hf": 0.09, "Y": 0.01, "Ba": 0.08}, "threshold_shift_V": -0.901, "largest_force_left_eV_per_angstrom": 0.18, "dopants": {"Ba": {"effective_coordination_number": 5.07, "oxygen_bond_angstrom": 2.679, "share_of_its_oxygens_on_Si": 0.18, "share_of_its_oxygens_on_Hf": 0.82}, "Y": {"effective_coordination_number": 5.03, "oxygen_bond_angstrom": 2.208, "share_of_its_oxygens_on_Si": 0.09, "share_of_its_oxygens_on_Hf": 0.91}}, "Si_O_Si_bridges": 48, "oxygens_on_one_Si": 1, "O_O_bonds": 0}, "structure_from_the_learned_potentials": {"cell_angstrom": [10.5, 10.5, 28.0], "elements": "Si O O O O O O O O O Si Si O Si O O O O O Si O O Si Si Si O O Si O O O O O Si Si Si Si O O O Si O Si O O Si O Si O O O O O O O Si Si O O Si O Si Si O O Si O O O O O Si Hf Hf O Hf Hf O O O Hf O Hf O O O O O O O O O O O Hf Hf O O O O O O O O O O O Hf O O O Hf O Hf Hf O Hf O O Hf O Hf Hf O O Hf O O Hf O O Hf Hf O Hf O O O Hf O Hf O O Hf O Y O Y Ba O Ba O O", "tags": "010010000000111110100001100110100011110101010110101010110010011000011110111212122212222222211122112221121221121212111212122211122111212111121221111111111", "positions_angstrom": [[1.001, 0.464, 6.222], [0.905, 9.31, 9.996], [0.733, 9.462, 5.595], [10.414, 1.648, 5.88], [2.849, 9.014, 11.936], [9.079, 9.995, 8.559], [3.467, 5.588, 7.434], [7.79, 6.24, 5.234], [2.524, 7.428, 5.609], [0.857, 7.606, 7.547], [3.625, 1.691, 6.685], [9.263, 5.832, 5.816], [9.14, 2.003, 12.292], [4.33, 9.495, 11.581], [5.53, 1.445, 16.969], [7.674, 4.192, 12.168], [7.585, 6.716, 11.589], [1.061, 4.887, 7.783], [0.604, 7.616, 12.121], [0.24, 6.236, 8.176], [2.949, 3.075, 7.172], [9.174, 3.035, 7.913], [0.988, 7.881, 5.944], [8.397, 5.33, 11.248], [2.418, 3.712, 11.16], [4.939, 6.402, 5.286], [7.831, 2.153, 5.856], [0.12, 1.571, 11.664], [10.412, 6.259, 9.738], [4.55, 7.909, 7.366], [4.914, 1.83, 10.038], [6.599, 3.22, 7.913], [0.977, 0.293, 7.828], [2.572, 4.368, 8.046], [7.763, 2.636, 11.735], [0.07, 10.384, 9.113], [0.747, 6.185, 11.179], [7.454, 9.051, 10.42], [10.41, 6.859, 5.224], [5.472, 8.403, 11.998], [3.802, 6.824, 6.401], [7.723, 2.36, 10.142], [9.294, 2.764, 6.29], [8.126, 4.804, 9.707], [5.089, 1.95, 6.018], [6.564, 7.79, 10.94], [2.816, 4.053, 9.629], [7.906, 3.385, 8.89], [1.134, 2.778, 11.243], [3.947, 0.714, 7.919], [4.469, 0.458, 12.273], [9.305, 6.053, 7.441], [10.265, 1.035, 10.181], [6.349, 5.993, 7.396], [1.9, 5.082, 11.919], [4.843, 1.891, 11.63], [7.565, 9.588, 8.89], [6.233, 4.165, 5.459], [2.111, 6.983, 10.389], [6.339, 5.727, 5.789], [6.504, 0.295, 8.664], [4.974, 0.504, 9.102], [1.66, 8.374, 11.06], [2.498, 0.951, 5.774], [7.126, 8.416, 7.87], [6.422, 2.822, 6.326], [9.533, 4.225, 5.564], [9.9, 5.398, 11.869], [5.764, 7.125, 9.699], [3.736, 3.066, 11.973], [4.479, 9.732, 9.977], [5.906, 7.376, 8.101], [1.736, 2.876, 18.536], [8.793, 2.784, 18.653], [8.687, 1.391, 17.121], [8.793, 7.05, 22.347], [5.245, 8.056, 18.576], [1.789, 8.304, 20.763], [3.571, 9.373, 19.116], [1.792, 0.33, 20.958], [3.542, 9.716, 21.247], [5.292, 8.304, 20.765], [10.454, 0.245, 17.338], [0.045, 5.9, 22.771], [3.542, 3.093, 22.718], [8.792, 5.578, 20.961], [0.042, 8.34, 22.72], [5.29, 3.054, 20.762], [7.038, 3.092, 22.717], [7.041, 8.343, 22.722], [3.543, 0.653, 22.771], [0.864, 0.616, 12.697], [3.633, 5.027, 15.224], [1.25, 3.057, 14.256], [3.542, 4.465, 21.247], [0.042, 9.715, 21.249], [10.484, 4.212, 19.064], [7.051, 4.185, 19.148], [0.043, 3.092, 22.716], [7.041, 0.653, 22.776], [1.792, 3.055, 20.762], [0.157, 6.965, 18.513], [8.704, 4.164, 17.111], [3.543, 5.902, 22.774], [3.348, 0.814, 14.978], [8.791, 8.304, 20.765], [5.294, 0.329, 20.957], [1.777, 8.252, 18.689], [8.617, 6.689, 17.008], [5.291, 5.579, 20.958], [1.657, 9.401, 17.112], [7.042, 9.715, 21.251], [3.634, 4.237, 19.031], [1.794, 7.05, 22.345], [5.278, 2.733, 18.658], [10.488, 0.002, 15.304], [8.782, 8.06, 18.622], [8.791, 0.328, 20.962], [7.067, 9.424, 19.144], [5.293, 1.8, 22.345], [3.481, 1.753, 18.64], [8.792, 1.801, 22.347], [5.291, 7.05, 22.347], [7.04, 5.904, 22.771], [1.75, 4.46, 17.16], [7.059, 0.21, 17.575], [7.024, 1.643, 19.031], [0.043, 0.653, 22.772], [1.793, 1.802, 22.345], [0.387, 6.178, 15.464], [3.273, 6.985, 18.245], [10.351, 5.415, 17.253], [7.04, 4.466, 21.246], [10.454, 9.462, 19.1], [0.043, 4.466, 21.246], [7.043, 6.93, 19.003], [5.458, 4.067, 17.101], [1.502, 1.607, 16.832], [7.06, 5.482, 17.601], [1.795, 5.58, 20.955], [1.452, 1.184, 14.613], [3.538, 8.344, 22.717], [8.791, 3.054, 20.763], [3.756, 5.303, 17.203], [0.049, 1.699, 18.865], [1.741, 5.027, 14.283], [6.303, 2.142, 12.343], [3.569, 0.186, 17.08], [5.051, 2.797, 14.842], [8.703, 9.365, 17.09], [9.662, 8.233, 14.681], [5.422, 6.581, 17.097], [5.463, 9.368, 17.119]]}, "structure_after_r2SCAN": {"cell_angstrom": [10.5, 10.5, 28.0], "elements": "Si O O O O O O O O O Si Si O Si O O O O O Si O O Si Si Si O O Si O O O O O Si Si Si Si O O O Si O Si O O Si O Si O O O O O O O Si Si O O Si O Si Si O O Si O O O O O Si Hf Hf O Hf Hf O O O Hf O Hf O O O O O O O O O O O Hf Hf O O O O O O O O O O O Hf O O O Hf O Hf Hf O Hf O O Hf O Hf Hf O O Hf O O Hf O O Hf Hf O Hf O O O Hf O Hf O O Hf O Y O Y Ba O Ba O O", "tags": "010010000000111110100001100110100011110101010110101010110010011000011110111212122212222222211122112221121221121212111212122211122111212111121221111111111", "positions_angstrom": [[1.001, 0.464, 6.222], [0.862, 9.332, 9.994], [0.733, 9.462, 5.595], [10.414, 1.648, 5.88], [2.787, 9.075, 11.924], [9.079, 9.995, 8.559], [3.467, 5.588, 7.434], [7.79, 6.24, 5.234], [2.524, 7.428, 5.609], [0.857, 7.606, 7.547], [3.625, 1.691, 6.685], [9.263, 5.832, 5.816], [9.176, 2.147, 12.249], [4.268, 9.551, 11.61], [4.363, 0.783, 16.89], [7.581, 4.224, 12.132], [7.518, 6.741, 11.603], [1.061, 4.887, 7.783], [0.502, 7.604, 12.086], [0.24, 6.236, 8.176], [2.949, 3.075, 7.172], [9.174, 3.035, 7.913], [0.988, 7.881, 5.944], [8.327, 5.35, 11.23], [2.421, 3.667, 11.17], [4.939, 6.402, 5.286], [7.831, 2.153, 5.856], [0.069, 1.48, 11.629], [10.403, 6.21, 9.737], [4.55, 7.909, 7.366], [4.913, 1.848, 10.043], [6.599, 3.22, 7.913], [0.977, 0.293, 7.828], [2.572, 4.368, 8.046], [7.739, 2.664, 11.734], [0.058, 10.411, 9.108], [0.727, 6.192, 11.18], [7.434, 9.062, 10.422], [10.41, 6.859, 5.224], [5.443, 8.471, 12.024], [3.802, 6.824, 6.401], [7.712, 2.375, 10.139], [9.294, 2.764, 6.29], [8.093, 4.826, 9.686], [5.089, 1.95, 6.018], [6.508, 7.834, 10.945], [2.768, 4.009, 9.625], [7.906, 3.385, 8.89], [1.325, 2.526, 11.423], [3.947, 0.714, 7.919], [4.384, 0.531, 12.314], [9.305, 6.053, 7.441], [10.262, 1.16, 10.069], [6.349, 5.993, 7.396], [1.743, 4.982, 11.878], [4.876, 1.937, 11.636], [7.565, 9.588, 8.89], [6.233, 4.165, 5.459], [2.083, 7.008, 10.436], [6.339, 5.727, 5.789], [6.504, 0.295, 8.664], [4.975, 0.523, 9.112], [1.574, 8.401, 11.105], [2.498, 0.951, 5.774], [7.126, 8.416, 7.87], [6.422, 2.822, 6.326], [9.533, 4.225, 5.564], [9.822, 5.396, 11.896], [5.728, 7.154, 9.701], [3.803, 3.145, 11.962], [4.478, 9.774, 10.014], [5.906, 7.376, 8.101], [0.609, 2.214, 18.469], [7.65, 2.111, 18.574], [7.55, 0.726, 17.036], [7.636, 6.359, 22.264], [4.109, 7.383, 18.508], [0.632, 7.613, 20.679], [2.418, 8.7, 19.031], [0.635, -0.361, 20.874], [2.385, 9.026, 21.163], [4.134, 7.614, 20.681], [9.322, -0.409, 17.227], [-1.112, 5.209, 22.687], [2.384, 2.402, 22.634], [7.635, 4.887, 20.878], [-1.115, 7.649, 22.636], [4.133, 2.363, 20.678], [5.881, 2.401, 22.633], [5.884, 7.652, 22.639], [2.386, -0.038, 22.688], [0.402, 0.217, 12.532], [2.424, 4.594, 15.147], [0.784, 2.404, 14.232], [2.385, 3.774, 21.163], [-1.115, 9.024, 21.166], [9.317, 3.538, 18.98], [5.884, 3.503, 19.047], [-1.115, 2.401, 22.632], [5.884, -0.038, 22.692], [0.635, 2.364, 20.678], [-0.981, 6.302, 18.37], [7.562, 3.488, 17.03], [2.386, 5.212, 22.69], [2.268, -0.072, 14.925], [7.634, 7.614, 20.681], [4.137, -0.362, 20.874], [0.615, 7.587, 18.61], [7.468, 6.021, 16.907], [4.134, 4.888, 20.874], [0.493, 8.722, 17.014], [5.884, 9.024, 21.168], [2.481, 3.568, 18.953], [0.636, 6.359, 22.261], [4.126, 2.081, 18.565], [9.369, -0.608, 15.148], [7.634, 7.392, 18.532], [7.634, -0.363, 20.878], [5.932, 8.745, 19.048], [4.135, 1.109, 22.261], [2.338, 1.086, 18.58], [7.635, 1.11, 22.263], [4.134, 6.359, 22.264], [5.883, 5.213, 22.688], [0.607, 3.784, 17.106], [5.905, -0.436, 17.491], [5.872, 0.966, 18.946], [-1.115, -0.038, 22.688], [0.636, 1.111, 22.261], [-0.811, 5.401, 15.316], [2.116, 6.336, 18.17], [9.21, 4.721, 17.157], [5.883, 3.775, 21.163], [9.296, 8.796, 19.006], [-1.114, 3.775, 21.162], [5.915, 6.243, 18.92], [4.263, 3.417, 16.986], [0.412, 0.934, 16.737], [5.902, 4.81, 17.512], [0.638, 4.889, 20.871], [0.463, 0.502, 14.587], [2.381, 7.653, 22.633], [7.634, 2.363, 20.679], [2.586, 4.68, 17.122], [-1.082, 1.026, 18.754], [0.631, 4.459, 14.064], [6.336, 2.074, 12.332], [2.446, -0.524, 17.064], [3.572, 2.151, 14.753], [7.575, 8.699, 16.982], [8.441, 7.564, 14.728], [4.278, 5.928, 17.04], [4.333, 8.688, 17.053]]}, "run_times": ["melt and quench of 2 cells with the learned potential PET-MAD, 64 runs (153 atoms): 1,870 to 5,090 s each on 4 vCPUs (AMD EPYC, Intel Xeon).", "r²SCAN relaxation, 128 runs (153 atoms): 103 to 1,250 s each on 16 vCPUs (AMD EPYC, Intel Xeon).", "HSE06 single point, 4 runs (153 atoms): 381 to 768 s each on 16 vCPUs (AMD EPYC, Intel Xeon)."]}